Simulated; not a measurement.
{"formula": "In5Sb", "space_group": "Amm2", "property": "Mössbauer parameters", "of": {"nucleus": "121Sb"}, "method": {"name": "r²SCAN", "program": "dft", "known_error": "In our tests its isomer shifts missed 16 measured ones by 0.5 mm/s on average, and its quadrupole couplings missed 83 measured ones of various elements, three of them Sb's, by 10% in the median."}, "notes": ["The parameters are for atoms at rest. Velocities are for the γ ray of 37.13 keV. The coupling is eQVzz, for the ground level's tabulated quadrupole moment Q of −543 mb (Stone, IAEA, INDC(NDS)-0833, 2021).", "The isomer shift is against InSb, from the density at the nucleus by a straight line that is fitted to the measured shifts of 16 sites. In our tests that line put InSb itself at +0.47 mm/s, and not at zero. How well it ranks similar crystals hasn't been tested.", "Spin–orbit coupling is left out, which can move the gradients at and beside In and Sb. In our tests it moved some heavy elements' by next to nothing, and Bi's in Bi₂Se₃ by over half."], "structure": {"cell": {"a": 6.413, "b": 4.208, "c": 12.203}, "sites": [["In", "2a", 0, 0, 0], ["In", "2a", 0, 0, 0.3158], ["In", "2b", 0.5, 0, 0.3342], ["In", "4c", 0.251, 0, 0.6645], ["Sb", "2b", 0.5, 0, 0.0164]], "relaxed_in": "r²SCAN", "starting_structure": "a calculated one from the Alexandria database"}, "values": {"sites": {"Sb": {"isomer_shift_mm_per_s": -1.85, "quadrupole_coupling_mm_per_s": -2.53, "Vzz_1e21_V_per_m2": 5.78, "asymmetry": 0.34, "Vzz_axis": "along a (towards a neighbouring In)"}}}, "ground_state": {"method": "r²SCAN", "program": "dft", "energy_above_hull_meV_per_atom": 84, "magnetic_order": "none"}, "notes_on_the_results": {"notes": ["By Löwdin's projections, Sb's valence shell holds 1.62 s and 3.28 p electrons, of which the p orbital along the axis of Vzz holds 1.06 electrons, and the two across it 1.11 each on average. These counts move charge from anions to cations, so they compare only between sites with like neighbours, and to about 0.03 electron. In our tests an imbalance of under 0.2 electron followed the gradient poorly. In a few test crystals an s electron was worth about −19 mm/s of shift, and a p electron +1.", "The remaining notes are on the crystal's structure and ground state.", "The crystal's relaxation began in space group Cm with 6 atoms in the primitive cell, and ended within 0.03 Å of the higher symmetry of space group Amm2."]}, "run_times": {"this_property": ["r²SCAN single point with electric field gradients, 2 runs (6 atoms): 17 s (1,152 k-points) and 40 s (2,352 k-points) on 16 vCPUs (Intel Xeon).", "r²SCAN single point (6 atoms, 540 k-points): 57 s on 4 vCPUs (Intel Xeon).", "Together these used 19 vCPU-minutes."]}}